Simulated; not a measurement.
{"formula": "Pb4As2S6ICl", "space_group": "Pmn2_1", "property": "relaxed structure and formation energy", "method": {"name": "r²SCAN+rVV10", "program": "dft"}, "notes": ["A learned potential took the relaxation's first steps, and DFT finished it. No distortion of lower symmetry was looked for, except any that an order of spins or orbitals brings, so the crystal may be unstable against one.", "The values with spin–orbit coupling rest on a further run, with no atom moved. All the others leave it out. In our tests on four compounds of Pb, formation energies lay 0.12 eV per atom below measured enthalpies on average without the coupling, and 0.03 below with it.", "The hull is built from a list of measured and predicted phases of these elements, in the same method. Most of those were relaxed by a learned potential and then loosely by DFT, which in a few left the potential's cell as it was.", "Without spin–orbit coupling, which lowers free atoms of Tl, Pb, Bi and Po, the cohesive energy is too high.", "A label such as Pb1 counts that element's sites, in the structure's order.", "Our list of phases has no other structure of this formula, so none was compared.", "Without spin–orbit coupling, the gap in r²SCAN+rVV10 of a halide of Tl or Pb is typically about 10% too narrow.", "With spin–orbit coupling a gap in r²SCAN+rVV10 is usually too narrow, so it needn't be nearer the real one than the gap without."], "caution": "Some of these results are doubtful; see the notes after them.", "values": {"formation_energy_eV_per_atom": -0.604, "energy_above_hull_meV_per_atom": 1, "cohesive_energy_eV_per_atom": 3.44, "band_gap_eV": 2.07, "gap_is_direct": false, "least_direct_gap_eV": 2.12, "density_g_per_cm3": 6.08, "volume_Å3_per_atom": 26.0, "magnetic_order": "none", "formation_energy_with_spin_orbit_eV_per_atom": -0.532, "band_gap_with_spin_orbit_eV": 1.7, "least_direct_gap_with_spin_orbit_eV": 1.84, "dimensions_of_bonding": 3, "is_polar": true, "nearest_neighbours_Å": {"As–S": 2.24, "Pb–S": 2.77, "Pb–Cl": 2.81, "Pb–I": 3.14}, "neighbours": {"Pb1": "4 S (2 at 2.86 and 2 at 3.29 Å), 1 I at 3.14 Å, 1 Cl at 3.37 Å and 1 As at 3.41 Å [2 more S at 3.46 Å]", "Pb2": "4 S (1 at 2.77, 2 at 2.83 and 1 at 3.18 Å) and 1 I at 3.39 Å [2 more S at 3.68 Å]", "Pb3": "1 Cl at 2.81 Å, 6 S (2 at 2.88, 2 at 3.41 and 2 at 3.43 Å), 1 As at 3.37 Å and 1 I at 3.59 Å [1 more As at 3.71 Å]", "Pb4": "4 S (1 at 2.78, 2 at 2.86 and 1 at 3.20 Å) and 2 I at 3.58 Å [2 more S at 3.66 Å]", "As1 and As2": "3 S at 2.24 to 2.26 Å and 1 Pb at 3.37 to 3.41 Å", "S1 and S2": "1 As at 2.24 to 2.25 Å and 2 Pb (1 at 2.77 to 2.78 and 1 at 3.18 to 3.20 Å)", "S3 and S4": "1 As at 2.25 to 2.26 Å and 3 Pb (2 at 2.83 to 2.88 and 1 at 3.29 to 3.41 Å)", "I": "5 Pb at 3.14 to 3.59 Å", "Cl": "3 Pb (1 at 2.81, 1 at 3.37 and 1 at 3.45 Å)"}, "lowest_mixture_of_other_formulas": [{"formula": "Pb2AsS3I", "space_group": "Pnma", "share_of_atoms": 0.5, "formation_energy_eV_per_atom": -0.535, "structure_is_from": "the Materials Project"}, {"formula": "Pb2As2S5", "space_group": "P2_1", "share_of_atoms": 0.321, "formation_energy_eV_per_atom": -0.411, "structure_is_from": "the Materials Project"}, {"formula": "PbCl2", "space_group": "Pnma", "share_of_atoms": 0.107, "formation_energy_eV_per_atom": -1.464, "structure_is_from": "the Materials Project"}, {"formula": "PbS", "space_group": "Fm-3m", "share_of_atoms": 0.071, "formation_energy_eV_per_atom": -0.671, "structure_is_from": "the Materials Project"}], "energy_above_that_mixture_meV_per_atom": 1}, "measured": ["Measured on Pb4As2S6ICl (mutnovskite, Pnma): density 6.177 g/cm³ (calculated from X-ray cell)."], "structure": {"cell": {"a": 6.664, "b": 11.548, "c": 9.459}, "sites": [["Pb", "2a", 0, 0.0711, 0], ["Pb", "2a", 0, 0.1241, 0.4826], ["Pb", "2a", 0, 0.5853, 0.0571], ["Pb", "2a", 0, 0.6253, 0.5944], ["As", "2a", 0, 0.3284, 0.8222], ["As", "2a", 0, 0.8296, 0.2517], ["S", "2a", 0, 0.3481, 0.5859], ["S", "2a", 0, 0.8491, 0.487], ["S", "4b", 0.2483, 0.9561, 0.2026], ["S", "4b", 0.2506, 0.4537, 0.8682], ["I", "2a", 0, 0.2942, 0.1906], ["Cl", "2a", 0, 0.7911, 0.8983]], "relaxed_in": "r²SCAN+rVV10", "before_relaxation": {"source": "a calculated one from the Materials Project", "space_group": "Pmn2_1", "cell": {"a": 6.799, "b": 11.776, "c": 9.717}, "sites": [["Pb", "2a", 0, 0.0707, 0], ["Pb", "2a", 0, 0.1283, 0.4839], ["Pb", "2a", 0, 0.5828, 0.0471], ["Pb", "2a", 0, 0.628, 0.5787], ["As", "2a", 0, 0.3308, 0.818], ["As", "2a", 0, 0.8308, 0.2432], ["S", "2a", 0, 0.3509, 0.5854], ["S", "2a", 0, 0.8517, 0.4746], ["S", "4b", 0.2467, 0.956, 0.1934], ["S", "4b", 0.2489, 0.4551, 0.8639], ["I", "2a", 0, 0.2911, 0.1821], ["Cl", "2a", 0, 0.7833, 0.8955]]}}, "notes_on_the_results": {"notes": ["Through its 4 to 6 S, 1 to 2 I and 0 to 1 Cl, each Pb shares faces with 0 to 2 Pb, edges with 1 Pb and 0 to 3 As, and corners with 8 to 11 Pb and 0 to 4 As. Through its 3 S, As1 shares edges with 3 Pb, and corners with 4 Pb. Through its 3 S, As2 shares an edge with 1 Pb, and corners with 6 Pb.", "The strongest bonds, judged by their lengths, form layers, but the longer bonds between those add up to enough for the network to count as three-dimensional. They wouldn't if all were about 0.1 Å longer, so calling it three-dimensional says little about how firmly the layers hold.", "The formation energy is relative to fcc Pb, grey As, orthorhombic S₈, solid I₂ and Cl₂ molecules.", "No moments survive from a start with parallel spins.", "The band gap is indirect, from a point near k = (0, 0, 0.25) to Γ. At their nearest, the two edges' k-points lie 0.17 Å⁻¹ apart. The least direct gap lies at a point near k = (0, 0, 0.23). Here k is in the reciprocal axes of the conventional cell.", "Its band edges weren't searched for again with spin–orbit coupling, so its gap with that may be too wide."], "on_the_method": {"known_error": "On compounds with a large volume per atom in our tests, it missed measured formation enthalpies by 0.06 eV per atom and volumes by 1.7% on average. Its competing phases and elements may have used any of our builds. Put on one zero, their energies agreed within 0.13 meV per atom in nine of ten, but about one magnetic run in fifty ended in another state."}}, "run_times": {"relaxation_and_ground_state": ["r²SCAN+rVV10 single point (28 atoms, 12 k-points, spin-polarised): 16 s on 16 vCPUs (AMD EPYC).", "r²SCAN+rVV10 single point (28 atoms, 12 k-points): 20 s on 4 vCPUs (AMD EPYC).", "r²SCAN+rVV10 relaxation, 2 runs (28 atoms): 22 s (12 k-points, 9 steps) and 34 s (60 k-points, 4 steps) on 16 vCPUs (AMD EPYC).", "r²SCAN+rVV10 single point with band energies, 4 runs (28 atoms, 12 k-points): from 12 s (bands at 6 k-points) to 26 s (bands at 39 k-points) on 16 vCPUs (AMD EPYC), summing to 72 s.", "r²SCAN+rVV10+SOC single point with band energies (28 atoms, 12 k-points, bands at 14 k-points): 37 s on 16 vCPUs (AMD EPYC).", "Together these used 50 vCPU-minutes."]}}